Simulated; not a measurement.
{"formula": "Ba3SnN", "space_group": "Pm-3m", "property": "Bader charges", "method": {"name": "r²SCAN+rVV10, with Bader's analysis of the density", "program": "our DFT code", "known_error": "In our tests on over 100 crystals, our DFT code's and VASP's mean charges of an element differed by 0.01 e in the median, and by about 0.3 e at most, in perchlorates, where our DFT code's match a calculation with all the electrons."}, "notes": ["A Bader charge is not an oxidation state: in a salt it's usually smaller, and in an alloy it also counts how the atoms share the space.", "Our own script averages the atoms' charges, and gives any maximum of the density on a bond between two like atoms of a non-metal or metalloid to those atoms.", "Electrons between the atoms, as in an electride, count as an atom's unless the density has a maximum there.", "The values leave out spin–orbit coupling."], "caution": "The crystal's structure or ground state is in some doubt; see the notes after the results.", "structure": {"cell": {"a": 5.499}, "sites": [["Ba", "3c", 0, 0.5, 0.5], ["Sn", "1a", 0, 0, 0], ["N", "1b", 0.5, 0.5, 0.5]], "relaxed_in": "r²SCAN+rVV10", "starting_structure": "a calculated one from the Alexandria database"}, "values": {"mean_charges_e": {"Ba": 1.2, "Sn": -1.88, "N": -1.74}, "mean_basin_volumes_Å3": {"Ba": 29.5, "Sn": 58.8, "N": 19.1}}, "ground_state": {"method": "r²SCAN+rVV10", "program": "our DFT code", "energy_above_hull_meV_per_atom": 68, "magnetic_order": "ferromagnetic", "kind_of_order_is_decided_in_this_method": false}, "notes_on_the_results": {"notes": ["The remaining notes are on the crystal's structure and ground state.", "Another structure of this formula, one from Alexandria in space group P6_3/mmc, lies 54 meV per atom below the crystal.", "The magnetic order is undecided, since the lowest states are too close to rank with confidence. DFT often gives a metal weak moments that the real one lacks, so this one's may not be real."]}, "run_times": {"this_property": ["Our DFT code, r²SCAN+rVV10 single point with Bader charges (5 atoms, 864 k-points, spin-polarised): 33 s on 4 vCPUs (Intel Xeon)."]}}